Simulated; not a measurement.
{"property": "core-level binding energies and their shifts (XPS)", "surface": "AlN(0001), with three F for every four top Al atoms", "species": "SiMe3Cl (chlorotrimethylsilane), after a reaction on the surface. It is split into C3H9Si (bonded to the surface's F) and Cl (bonded to the surface's Al). Within the adsorbate 1 Si–Cl bond opened. Within the slab 6 Al–F bonds opened and 2 Al–F bonds formed.", "structure_from": "r²SCAN+rVV10 in our DFT code relaxed it, after a search with a learned potential. That search was for the whole adsorbate and met this product on the way, so other products may lie lower, and the barrier to it wasn't calculated. In that functional it lies at -2.11 eV from the clean slab and the free adsorbate.", "series": ["Core levels of the products of the adsorption of SiMe3Cl on F-ended (0001) faces of semiconductors, changing the compound", "Core levels of the products of the adsorption of SiMe3Cl on AlN(0001), changing how the surface is ended"], "slab": "The slab was cut from the bulk crystal, with 4 bilayers, and H on three in four of the back's N atoms, which fills its bands. The lowest 2 bilayers and those H are held. The top's arrangement is the lowest in DFT of several that annealing with the learned potential PET-MAD-S proposed. Here its cell has 48 N, 48 Al, 18 H, 9 F, Si, 3 C and Cl in all, on 1.00 nm², which makes 1.00 of the added species per nm². The slab is undoped, so the field of the crystal's spontaneous polarisation isn't screened by carriers. Its lowest empty level lies at its back, which narrows its gap and can take an adsorbate's electron. In the pattern that was calculated for this cell, two F in three lean into uneven bridges.", "definition": "A binding energy is the energy that takes one electron out of that atom's core shell, with the other electrons relaxed and the nuclei held, as in the main line of an X-ray photoelectron spectrum (XPS). It counts from the clean face's vacuum level, with the substrate's own lines held where they are on the clean face, as spectra are aligned in practice. A measured spectrum counts from the sample's Fermi level, and so lies several eV lower, so it's the distances between the lines here, the substrate's included, that compare with one. A shift is this line less the other, so that a positive one is a higher binding energy. Its initial-state part is the change in the depth of the shell's Kohn–Sham level without a hole, and its final-state part is the rest, which is negative where the hole is better screened. Satellites, multiplets and vibrations are left out.", "method": "Plane-wave PAW DFT in VASP 6.6.1, in r²SCAN, HSE06 and PBEsol, all on that one structure, with a cutoff of 450 eV, real-space projectors, Gaussian smearing of 0.05 eV, the Γ point, and the Coulomb kernel cut off across the vacuum. The PAW files are N_GW, Al_GW, H, F, Si_GW, C and Cl_GW. Each energy is the difference of two self-consistent total energies, with and without the hole (ΔSCF). The hole is spherical and has no spin, and the rest of the core is frozen. The runs have no spin. The electron leaves the slab. Our own classical correction turns the thin slab, with a hole in every cell, into a thick solid with one hole. It treats the hole as a charge in a layered dielectric (after Komsa and Pasquarello, Phys. Rev. Lett. 110, 095505, 2013), whose permittivity is the slab's own answer to a field in r²SCAN. With a hole the bands' fillings are held, with few or no empty bands, so VASP's warnings of too few bands and of their order are expected. The energy is minimised until a step gains under 3 meV, or for at most 16 steps (twice, if those still gain over 30), in PBEsol from the ground state's orbitals, and then in each other functional from the last one's. That aims at the state which grows out of the ground state, though where the hole pulls an empty level down, electrons can drift into it. Charges are Bader's, from critic2, and count the hole's own. They're only a rough guide to a shift, since a hole makes its atom's basin swell, and the border between two atoms of one element moves easily. So a species' gain of Bader electrons overstates what the hole draws from the slab, most of all where its atom is bonded to the surface. A bond here is a distance within about 0.4 Å of the sum of two covalent radii. For H that is 0.3 Å, so a line's fragment may be named without an H that bridges to the surface.", "scale": "The calculation gives only differences, so each functional is made to match one measured line of each element, which no shift depends on: Si 2p3/2 at 107.1 eV in SiH4 gas (our estimate from the 107.3 eV that Ozaki et al., 2016 give for Si 2p, which we take for the doublet's centre); Cl 2p3/2 at 207.39 eV in HCl gas (as given by Beach, 1985); C 1s at 290.84 eV in CH4 gas (as given by Wang and Chong, 2025); Al 2p3/2 at 72.7 eV from the Fermi level in aluminium (as given by Preobrajenski et al., 2021), with HSE06 made to match r²SCAN on AlCl3 gas instead; F 1s at 694.31 eV in HF gas (as given by Beach, 1985); N 1s at 405.52 eV in NH3 gas (as given by Jana and Herbert, 2023). ", "known_errors": "Our lab check was on OH, water and small molecules on oxides, half of them on TiO₂. r²SCAN missed 14 measured shifts between two lines of one element in one sample by 0.30 eV on average, or 11% of their mean size (HSE06 by 0.31 eV and PBEsol by 0.29 eV), and by 1.1 at most, and had the right sign in 14 of the 14 of 0.2 eV or more. It missed 4 distances between lines of unlike elements by 0.34 eV on average, or 0.16% (HSE06 by 0.26 eV and PBEsol by 0.53 eV), and by 0.5 at most. That met our own marks. It had no case like this one, with such a species on this sort of substrate, so these values' errors may be larger. The scale of Al is set in a metallic crystal, and carries over to other materials less well. On such scales r²SCAN's binding energies of gases were off from measurements by -0.1 to +0.1 eV for Sn, -1.2 to -0.3 eV for Ti, -1.1 to -0.3 eV for Cr, +0.3 to +0.4 eV for Fe and +0.2 to +0.9 eV for Co (at most 0.3%), and no other element was tested. A distance between such a line and another element's has that error too, and shifts between like compounds should be surer. On the molecules by which we chose the PAW files, r²SCAN's shifts differed on average from those of all-electron PySCF, whose whole core relaxes, by 0.18 eV for Si (7%; 6 molecules; 0.11 eV in the final-state part alone), 0.09 eV for Cl (3%; 7 molecules; 0.03 eV in the final-state part alone), 0.05 eV for C (1%; 10 molecules; 0.03 eV in the final-state part alone), 0.15 eV for Al (6%; 6 molecules; 0.09 eV in the final-state part alone), 0.03 eV for F (3%; 8 molecules; 0.01 eV in the final-state part alone) and 0.04 eV for N (1%; 8 molecules; 0.02 eV in the final-state part alone). In tests on a few insulators and semiconductors, a line moved by 0.03 eV on average and 0.16 at most with the holes twice as far apart, at the same coverage (21 holes, in PBEsol); by 0.03 eV on average and 0.10 at most with a thicker slab (9 holes, in PBEsol); by 0.01 eV on average and 0.08 at most with a finer k-mesh (15 holes, in PBEsol); by 0.03 eV on average and 0.13 at most with a cutoff of 600 eV and exact projectors (9 holes, in r²SCAN). Between our thin slabs of one compound, the distance of the substrate's own lines from each other varies by up to about 0.4 eV (0.7 in SrTiO₃). No shift of a surface species from a free molecule was checked against measurements, and such a one also has the error of the face's vacuum level. The lines are for this coverage, and include the field of the species in the other cells. In three PBEsol tests outside metals, a quarter of the coverage moved a line by 0.14 to 0.37 eV, or 14 to 27% of the species' change to the vacuum level. A line also depends on its structure: bonds 0.02 Å shorter moved one molecule's Hf 4f by 0.22 eV.", "not_calculated": "The lines of 1 further sort of atom in or beside the species.", "substrate": {"about": "Its own lines are of a hole on one atom near the clean slab's middle, which is only 5 Å under its outermost atoms, moved by their initial-state shifts to the mean of that element's atoms there.", "doubt": "This polar slab has a field of its own, which tilted the inner levels by about 0.38 eV a bilayer in a PBEsol test of one ending. That lowers the top's lines against the substrate's own by roughly 0.55 eV, which isn't taken out, and can be most of a shift.", "binding_energy_eV": {"Al 2p3/2": {"r²SCAN": 80.04, "HSE06": 80.06, "PBEsol": 79.88}, "N 1s": {"r²SCAN": 403.33, "HSE06": 403.48, "PBEsol": 403.47}}, "standard_deviation_of_those_atoms'_levels_in_r²SCAN_eV": {"Al": 0.25, "N": 0.09}, "electronic_permittivity_in_the_slab's_middle_in_r²SCAN": 4.3, "change_of_the_vacuum_level_from_the_clean_face's_in_r²SCAN_eV": -0.05}, "lines": [{"line": "Si 2p3/2", "atom": "Si1", "which_is": "Si in C3H9Si, bonded to 3 C, and to F of the surface", "atoms_like_it_with_itself": 1, "bond_lengths_ang": {"C": [1.83, 1.84, 1.85], "surface F": [1.8]}, "height_over_the_clean_face's_outermost_heavy_atom_ang": 1.8, "binding_energy_eV": {"r²SCAN": 107.15, "HSE06": 107.21, "PBEsol": 107.12}, "shifts": [{"from": "free SiMe3Cl's Si bonded to 3 C and Cl", "eV": {"r²SCAN": 0.23, "HSE06": 0.26, "PBEsol": 0.23}, "initial-state_part_in_r²SCAN_eV": 0.84, "final-state_part_in_r²SCAN_eV": -0.61}], "in_r²SCAN": {"bader_charge_without_and_with_the_hole_e": [2.86, 1.97], "species'_gain_of_bader_electrons_with_the_hole": 0.16, "correction_for_the_hole's_images_already_included_eV": 3.8}}, {"line": "Cl 2p3/2", "atom": "Cl2", "which_is": "Cl, bonded to Al of the surface", "atoms_like_it_with_itself": 1, "bond_lengths_ang": {"surface Al": [2.14]}, "height_over_the_clean_face's_outermost_heavy_atom_ang": 0.3, "binding_energy_eV": {"r²SCAN": 204.7, "HSE06": 204.71, "PBEsol": 204.72}, "shifts": [{"from": "free SiMe3Cl's Cl bonded to Si", "eV": {"r²SCAN": -0.62, "HSE06": -0.59, "PBEsol": -0.6}, "initial-state_part_in_r²SCAN_eV": 0.78, "final-state_part_in_r²SCAN_eV": -1.4}], "in_r²SCAN": {"bader_charge_without_and_with_the_hole_e": [-0.79, 0.0], "species'_gain_of_bader_electrons_with_the_hole": 0.17, "correction_for_the_hole's_images_already_included_eV": 3.37}}, {"line": "C 1s", "atom": "C3", "which_is": "C in C3H9Si, bonded to 3 H and Si", "atoms_like_it_with_itself": 3, "bond_lengths_ang": {"H": [1.09, 1.09, 1.09], "Si": [1.84]}, "height_over_the_clean_face's_outermost_heavy_atom_ang": 2.4, "binding_energy_eV": {"r²SCAN": 289.32, "HSE06": 289.36, "PBEsol": 289.42}, "shifts": [{"from": "free SiMe3Cl's C bonded to 3 H and Si", "eV": {"r²SCAN": -0.82, "HSE06": -0.81, "PBEsol": -0.78}, "initial-state_part_in_r²SCAN_eV": 0.0, "final-state_part_in_r²SCAN_eV": -0.82}], "in_r²SCAN": {"bader_charge_without_and_with_the_hole_e": [-0.86, -1.44], "species'_gain_of_bader_electrons_with_the_hole": 0.08, "range_of_the_like_atoms'_initial-state_shifts_from_this_one_eV": [-0.07, 0.22], "correction_for_the_hole's_images_already_included_eV": 3.85}}, {"line": "Al 2p3/2", "atom": "Al4", "which_is": "surface Al bonded to 3 N, and to Cl of the species", "atoms_like_it_with_itself": 1, "bond_lengths_ang": {"N": [1.88, 1.89, 1.91], "species Cl": [2.14]}, "height_over_the_clean_face's_outermost_heavy_atom_ang": -1.7, "binding_energy_eV": {"r²SCAN": 79.95, "HSE06": 79.96, "PBEsol": 79.77}, "shifts": [{"from": "the substrate's own line", "eV": {"r²SCAN": -0.09, "HSE06": -0.1, "PBEsol": -0.11}, "initial-state_part_in_r²SCAN_eV": -0.22, "final-state_part_in_r²SCAN_eV": 0.13}], "in_r²SCAN": {"bader_charge_without_and_with_the_hole_e": [2.4, 2.66], "correction_for_the_hole's_images_already_included_eV": 3.17}}, {"line": "F 1s", "atom": "F5", "which_is": "surface F bonded to Al, and to Si of the species", "atoms_like_it_with_itself": 1, "bond_lengths_ang": {"Al": [1.79], "species Si": [1.8]}, "height_over_the_clean_face's_outermost_heavy_atom_ang": 0.1, "binding_energy_eV": {"r²SCAN": 693.22, "HSE06": 693.13, "PBEsol": 693.07}, "in_r²SCAN": {"bader_charge_without_and_with_the_hole_e": [-0.91, -0.09], "correction_for_the_hole's_images_already_included_eV": 3.49}}, {"line": "Al 2p3/2", "atom": "Al6", "which_is": "surface Al bonded to F and 3 N", "atoms_like_it_with_itself": 1, "bond_lengths_ang": {"F": [1.65], "N": [1.9, 1.91, 1.93]}, "height_over_the_clean_face's_outermost_heavy_atom_ang": -1.7, "binding_energy_eV": {"r²SCAN": 79.65, "HSE06": 79.67, "PBEsol": 79.48}, "shifts": [{"from": "the substrate's own line", "eV": {"r²SCAN": -0.39, "HSE06": -0.39, "PBEsol": -0.4}, "initial-state_part_in_r²SCAN_eV": -0.81, "final-state_part_in_r²SCAN_eV": 0.42}], "in_r²SCAN": {"bader_charge_without_and_with_the_hole_e": [2.43, 2.78], "correction_for_the_hole's_images_already_included_eV": 3.14}}, {"line": "Al 2p3/2", "atom": "Al7", "which_is": "surface Al bonded to 3 N and F", "atoms_like_it_with_itself": 3, "bond_lengths_ang": {"N": [1.86, 1.87, 1.9], "F": [1.96]}, "height_over_the_clean_face's_outermost_heavy_atom_ang": -1.8, "binding_energy_eV": {"r²SCAN": 80.97, "HSE06": 81.02, "PBEsol": 80.75}, "shifts": [{"from": "the substrate's own line", "eV": {"r²SCAN": 0.93, "HSE06": 0.97, "PBEsol": 0.87}, "initial-state_part_in_r²SCAN_eV": 0.66, "final-state_part_in_r²SCAN_eV": 0.27}], "in_r²SCAN": {"bader_charge_without_and_with_the_hole_e": [2.43, 2.69], "range_of_the_like_atoms'_initial-state_shifts_from_this_one_eV": [-0.36, 0.08], "correction_for_the_hole's_images_already_included_eV": 3.1}}, {"line": "F 1s", "atom": "F8", "which_is": "surface F bonded to Al", "atoms_like_it_with_itself": 2, "bond_lengths_ang": {"Al": [1.65]}, "height_over_the_clean_face's_outermost_heavy_atom_ang": 0.0, "binding_energy_eV": {"r²SCAN": 690.04, "HSE06": 689.98, "PBEsol": 690.03}, "in_r²SCAN": {"bader_charge_without_and_with_the_hole_e": [-0.85, -0.01], "correction_for_the_hole's_images_already_included_eV": 3.32}}, {"line": "F 1s", "atom": "F9", "which_is": "surface F bonded to Al", "atoms_like_it_with_itself": 2, "bond_lengths_ang": {"Al": [1.66]}, "height_over_the_clean_face's_outermost_heavy_atom_ang": 0.0, "binding_energy_eV": {"r²SCAN": 690.32, "HSE06": 690.25, "PBEsol": 690.3}, "in_r²SCAN": {"bader_charge_without_and_with_the_hole_e": [-0.86, -0.02], "range_of_the_like_atoms'_initial-state_shifts_from_this_one_eV": [0.0, 0.14], "correction_for_the_hole's_images_already_included_eV": 3.36}}], "agreement_of_the_functionals": {"shifts_whose_sign_they_agree_on": 5, "shifts_whose_sign_they_disagree_on": 0, "other_shifts_within_0.1_eV_of_zero_in_one_or_more": 1, "their_mean_span": "0.04 eV, or 7% of the shifts' mean size"}, "clean_face's_top_atoms'_binding_energies_in_r²SCAN_eV": ["F bonded to Al, 0.0 Å deep: 690.78", "Al bonded to 3 N and 2 F, 1.7 Å deep: 81.33", "F bonded to 2 Al, 0.5 Å deep: 692.13", "Al bonded to F and 3 N, 1.7 Å deep: 80.08", "Al bonded to F and 3 N, 1.8 Å deep: 80.69"], "structure": {"about": "In Å, with z along the outward normal. The atoms with lines are numbered, and the rest of the species and the slab's nearest atoms follow.", "cell_ang": [[10.752, 0.0, 0.0], [-5.376, 9.311, 0.0], [0.0, 0.0, 25.0]], "atoms": ["Si1 0.00 0.00 0.00", "Cl2 0.31 -3.30 -1.52", "C3 -1.47 -0.92 0.60", "Al4 -0.21 -3.29 -3.59", "F5 -0.17 -0.09 -1.78", "Al6 -0.23 -6.38 -3.54", "Al7 5.02 -3.25 -3.68", "F8 -0.15 -6.46 -1.89", "F9 -3.06 -7.98 -1.89", "H -2.39 -0.44 0.27", "H -1.50 -1.96 0.29", "H -1.45 -0.89 1.70", "C -0.05 1.78 0.42", "H 0.02 1.84 1.51", "H 0.78 2.34 -0.01", "H -0.99 2.25 0.12", "C 1.65 -0.76 0.35", "H 2.42 -0.36 -0.32", "H 1.93 -0.45 1.36", "H 1.65 -1.84 0.32", "Al -2.89 -7.94 -3.55", "Al -0.21 -0.20 -3.57", "N 4.29 -1.67 -4.33", "N 4.26 -4.84 -4.29", "N -1.13 -4.82 -4.18", "N -1.12 -1.73 -4.16", "N 6.86 -3.28 -4.14", "N -1.11 -7.92 -4.19", "N 1.56 -3.29 -4.29", "N 1.59 -6.36 -4.17", "F 3.50 -3.08 -2.45", "F 4.99 -6.02 -1.98", "F -2.89 -1.72 -1.89", "F -2.78 1.40 -1.88", "N 1.61 -0.26 -4.11", "Al 2.57 -1.84 -3.66", "N -3.80 -6.40 -4.20", "N -1.08 1.36 -4.17", "Al 2.49 -4.80 -3.80", "F 4.91 -0.48 -1.98", "Al 4.28 -1.71 -6.16", "Al 4.27 -4.84 -6.15", "Al -1.13 -4.83 -6.06", "N 5.16 -3.28 -6.72"]}, "run_times": ["the ground state of a slab in VASP, in PBEsol and then r²SCAN and then HSE06, with its answer to a field (128 atoms): 854 s on 16 vCPUs (AMD EPYC).", "a core hole of a slab in VASP, in PBEsol and then r²SCAN and then HSE06, 9 runs (128 atoms): 315 to 654 s each on 16 vCPUs (AMD EPYC, Intel Xeon)."]}